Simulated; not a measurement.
{"series": "Permittivity and gap: anatase TiO₂ with n times 2 La for Ti and 1 Mo for Ti, in the lowest arrangement found, stress-free", "what_changes": "the share", "about": "These values are gathered from the members' own records, and the series may have further members that aren't given here. A pair of members is compared in the methods that have both. The methods disagree on it if two put it in opposite orders, each by more than any stated margin, and it's otherwise too close to tell if one is within that margin. Signs are counted likewise. A percentage is null where the mean size is within the margin. Agreement between methods doesn't show that they're right.", "quantities": [{"quantity": "1000 over the mean static permittivity", "methods_and_checks": [{"for": ["n = 0"], "about": "DFT in VASP at 0 K, in small ordered cells, from structures that the learned potential PET-MAD proposed. Each functional has its own relaxations. A ferroelectric cell's permittivity is that of one frozen domain. So a dopant or strain that makes it more polar can lower it here, and yet raise it at room temperature, by bringing the Curie point nearer. No such permittivity has a check against measurements. Of the checks against measurements that bear on such cells, r²SCAN+rVV10 passed 1 and missed 2, as the members' records say."}, {"for": ["n = 1 in 8 formula units, Ti₅La₂MoO₁₆"], "about": "DFT in VASP at 0 K, in small ordered cells, from structures that the learned potential PET-MAD proposed. Each functional has its own relaxations. A ferroelectric cell's permittivity is that of one frozen domain. So a dopant or strain that makes it more polar can lower it here, and yet raise it at room temperature, by bringing the Curie point nearer. No such permittivity has a check against measurements. Of the checks against measurements that bear on such cells, r²SCAN+rVV10 passed 1 and missed 3, as the members' records say. It missed the check of changes with doping and alloying. A doped cell is one arrangement in one shape of cell, either of which can decide the sign of a change."}], "members": [{"member": "n = 0", "r²SCAN+rVV10": 21.0, "PBEsol": 19.3, "LDA": 22.4}, {"member": "n = 1 in 8 formula units, Ti₅La₂MoO₁₆", "note": "As the cell repeats, its added La and Mo atoms form endless sheets of sites under 4 Å apart. By formal charges, its ions' shifts give a polarisation in µC/cm² of 9.1 in r²SCAN+rVV10, 9.1 in PBEsol and 9.1 in the LDA. Its own record lists a doubt.", "r²SCAN+rVV10": 34.9, "PBEsol": 32.4, "LDA": 34.6}], "agreement": {"margin": 0.5, "all methods": {"on_each_member's_sign": {"agree": 2, "disagree": 0}, "on_each_pair's_order": {"agree": 1, "disagree": 0}}, "PBEsol against r²SCAN+rVV10": {"on_each_member's_sign": {"agree": 2, "disagree": 0}, "on_each_pair's_order": {"agree": 1, "disagree": 0}, "mean_difference": -2.1, "mean_absolute_difference_as_percent_of_the_mean_size": 7.5, "mean_absolute_difference_in_changes_between_members_as_percent_of_their_mean_size": 5.8}, "LDA against r²SCAN+rVV10": {"on_each_member's_sign": {"agree": 2, "disagree": 0}, "on_each_pair's_order": {"agree": 1, "disagree": 0}, "mean_difference": 0.55, "mean_absolute_difference_as_percent_of_the_mean_size": 3.0, "mean_absolute_difference_in_changes_between_members_as_percent_of_their_mean_size": 12.2}}}, {"quantity": "the permittivity between fields of ±1 MV/cm along the most polarisable axis", "methods_and_checks": [{"for": ["n = 0"], "about": "DFT in VASP at 0 K, in small ordered cells, from structures that the learned potential PET-MAD proposed. Each functional has its own relaxations. Of the checks against measurements that bear on such cells, r²SCAN+rVV10 passed none and missed 1, as the members' records say."}, {"for": ["n = 1 in 8 formula units, Ti₅La₂MoO₁₆"], "about": "DFT in VASP at 0 K, in small ordered cells, from structures that the learned potential PET-MAD proposed. Each functional has its own relaxations. Of the checks against measurements that bear on such cells, r²SCAN+rVV10 passed none and missed 1, as the members' records say. A doped cell is one arrangement in one shape of cell, either of which can decide the sign of a change."}], "members": [{"member": "n = 0", "r²SCAN+rVV10": 57.3, "PBEsol": 62.6, "LDA": 53.1}, {"member": "n = 1 in 8 formula units, Ti₅La₂MoO₁₆", "note": "As the cell repeats, its added La and Mo atoms form endless sheets of sites under 4 Å apart. Its own record lists a doubt.", "r²SCAN+rVV10": 40.8, "PBEsol": 46.1, "LDA": 37.0}], "agreement": {"margin": 1.6, "all methods": {"on_each_member's_sign": {"agree": 2, "disagree": 0}, "on_each_pair's_order": {"agree": 1, "disagree": 0}}, "PBEsol against r²SCAN+rVV10": {"on_each_member's_sign": {"agree": 2, "disagree": 0}, "on_each_pair's_order": {"agree": 1, "disagree": 0}, "mean_difference": 5.3, "mean_absolute_difference_as_percent_of_the_mean_size": 10.8, "mean_absolute_difference_in_changes_between_members_as_percent_of_their_mean_size": 0.0}, "LDA against r²SCAN+rVV10": {"on_each_member's_sign": {"agree": 2, "disagree": 0}, "on_each_pair's_order": {"agree": 1, "disagree": 0}, "mean_difference": -4.0, "mean_absolute_difference_as_percent_of_the_mean_size": 8.2, "mean_absolute_difference_in_changes_between_members_as_percent_of_their_mean_size": 2.4}}}, {"quantity": "the gap, in eV", "methods_and_checks": [{"for": ["n = 0"], "about": "DFT in VASP at 0 K, in small ordered cells, from structures that the learned potential PET-MAD proposed. Each functional has its own relaxations, but for the hybrids and any G₀W₀, which are on the r²SCAN+rVV10 structures. Of the checks against measurements that bear on such cells, HSE06 passed 1 and missed none, as the members' records say."}, {"for": ["n = 1 in 8 formula units, Ti₅La₂MoO₁₆"], "about": "DFT in VASP at 0 K, in small ordered cells, from structures that the learned potential PET-MAD proposed. Each functional has its own relaxations, but for the hybrids and any G₀W₀, which are on the r²SCAN+rVV10 structures. Of the checks against measurements that bear on such cells, HSE06 passed 1 and missed none, as the members' records say. A doped cell is one arrangement in one shape of cell, either of which can decide the sign of a change."}], "members": [{"member": "n = 0", "r²SCAN+rVV10": 2.55, "PBEsol": 2.14, "LDA": 2.11, "HSE06": 3.69, "dielectric-dependent hybrid": 3.5, "G₀W₀": 3.91}, {"member": "n = 1 in 8 formula units, Ti₅La₂MoO₁₆", "note": "As the cell repeats, its added La and Mo atoms form endless sheets of sites under 4 Å apart. Its own record lists a doubt.", "r²SCAN+rVV10": 2.58, "PBEsol": 2.3, "LDA": 2.24, "HSE06": 3.59, "dielectric-dependent hybrid": 3.81}], "agreement": {"margin": 0.02, "all methods": {"on_each_member's_sign": {"agree": 2, "disagree": 0}, "on_each_pair's_order": {"agree": 0, "disagree": 1}}, "PBEsol against r²SCAN+rVV10": {"on_each_member's_sign": {"agree": 2, "disagree": 0}, "on_each_pair's_order": {"agree": 1, "disagree": 0}, "mean_difference": -0.345, "mean_absolute_difference_as_percent_of_the_mean_size": 13.5, "mean_absolute_difference_in_changes_between_members_as_percent_of_their_mean_size": 433.3}, "LDA against r²SCAN+rVV10": {"on_each_member's_sign": {"agree": 2, "disagree": 0}, "on_each_pair's_order": {"agree": 1, "disagree": 0}, "mean_difference": -0.39, "mean_absolute_difference_as_percent_of_the_mean_size": 15.2, "mean_absolute_difference_in_changes_between_members_as_percent_of_their_mean_size": 333.3}, "HSE06 against r²SCAN+rVV10": {"on_each_member's_sign": {"agree": 2, "disagree": 0}, "on_each_pair's_order": {"agree": 0, "disagree": 1}, "mean_difference": 1.07, "mean_absolute_difference_as_percent_of_the_mean_size": 41.9, "mean_absolute_difference_in_changes_between_members_as_percent_of_their_mean_size": 433.3}, "dielectric-dependent hybrid against r²SCAN+rVV10": {"on_each_member's_sign": {"agree": 2, "disagree": 0}, "on_each_pair's_order": {"agree": 1, "disagree": 0}, "mean_difference": 1.09, "mean_absolute_difference_as_percent_of_the_mean_size": 42.5, "mean_absolute_difference_in_changes_between_members_as_percent_of_their_mean_size": 933.3}}}]}